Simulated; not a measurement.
{"formula": "Ca2RuGa2", "space_group": "Immm", "property": "relaxed structure and formation energy", "method": {"name": "r²SCAN", "program": "dft", "known_error": "On alloys and other crystals with few anions or none in our tests, it missed measured formation enthalpies by 0.05 eV per atom and volumes by 1.5% on average. Its competing phases and elements may have used any of our builds. Put on one zero, their energies agreed within 0.13 meV per atom in nine of ten, but about one magnetic run in fifty ended in another state."}, "notes": ["A learned potential took the relaxation's first steps, and DFT finished it. No distortion of lower symmetry was looked for, except any that an order of spins or orbitals brings, so the crystal may be unstable against one.", "The hull is built from a list of measured and predicted phases of these elements, in the same method. Most of those were relaxed by a learned potential and then loosely by DFT, which in a few left the potential's cell as it was.", "In our tests the cohesive energies of 22 transition metals missed by 0.4 eV per atom on average, and a compound carries its elements' errors in proportion.", "The states at the Fermi level are averaged over about 0.1 eV.", "The formation energy is relative to fcc Ca, hcp Ru and α-Ga.", "Our list of phases has no other structure of this formula, so none was compared."], "structure": {"cell": {"a": 4.136, "b": 5.752, "c": 9.253}, "sites": [["Ca", "4i", 0, 0, 0.3027], ["Ru", "2b", 0, 0.5, 0.5], ["Ga", "4g", 0, 0.2411, 0]], "relaxed_in": "r²SCAN", "before_relaxation": {"source": "a calculated one from the Alexandria database", "space_group": "Immm", "cell": {"a": 4.074, "b": 5.821, "c": 9.369}, "sites": [["Ca", "4i", 0, 0, 0.2946], ["Ru", "2b", 0, 0.5, 0.5], ["Ga", "4g", 0, 0.2537, 0]]}}, "values": {"formation_energy_eV_per_atom": -0.413, "energy_above_hull_meV_per_atom": 45, "cohesive_energy_eV_per_atom": 3.64, "band_gap_eV": 0.0, "states_at_fermi_level_per_eV_per_atom": 0.52, "unenhanced_sommerfeld_coefficient_mJ_per_K2_per_mol_of_atoms": 1.23, "density_g_per_cm3": 4.84, "volume_Å3_per_atom": 22.01, "magnetic_order": "none", "dimensions_of_bonding": 3, "is_polar": false, "nearest_neighbours_Å": {"Ru–Ga": 2.49, "Ca–Ga": 3.13}, "neighbours": {"Ca": "6 Ga at 3.13 Å, 4 Ru (2 at 3.41 and 2 at 3.48 Å) and 5 Ca (1 at 3.65 and 4 at 3.67 Å)", "Ru": "4 Ga at 2.49 Å and 8 Ca (4 at 3.41 and 4 at 3.48 Å) [icosahedron]", "Ga": "2 Ru at 2.49 Å (112° apart), 2 Ga at 2.77 and 2.98 Å and 6 Ca at 3.13 Å"}, "lowest_mixture_of_other_formulas": [{"formula": "Ca3Ru2Ga3", "space_group": "Pnma", "share_of_atoms": 0.753, "formation_energy_eV_per_atom": -0.438, "structure_is_from": "Alexandria"}, {"formula": "Ca8Ga7", "space_group": "P2_13", "share_of_atoms": 0.176, "formation_energy_eV_per_atom": -0.519, "structure_is_by_analogy": true}, {"formula": "Ca2RuGa3", "space_group": "P6_3/mmc", "share_of_atoms": 0.071, "formation_energy_eV_per_atom": -0.516, "structure_is_from": "OQMD"}], "energy_above_that_mixture_meV_per_atom": 45}, "notes_on_the_results": {"notes": ["No lower state came from starting with parallel or opposed spins."]}, "run_times": {"relaxation_and_ground_state": ["The learned potential PET-MAD, first guess at the structure, which DFT may not use (5 atoms): 12 s on 4 vCPUs (AMD EPYC).", "r²SCAN single point, 8 runs: from 7 s (5 atoms, 300 k-points, light settings) to 19 s (10 atoms, 150 k-points, spin-polarised, light settings) on 4 vCPUs, summing to 90 s.", "r²SCAN single point, 3 runs (10 atoms, spin-polarised, light settings): from 9 s (144 k-points) to 12 s (180 k-points) on 16 vCPUs (AMD EPYC), summing to 32 s.", "r²SCAN relaxation (5 atoms, 432 k-points, 7 steps): 22 s on 4 vCPUs (AMD EPYC).", "r²SCAN single point with band energies (5 atoms, 480 k-points, bands at 313 k-points): 18 s on 4 vCPUs (AMD EPYC).", "Together these used 18 vCPU-minutes."]}}